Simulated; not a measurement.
{"formula": "Ca4SnSe5", "space_group": "C2/m", "property": "Seebeck coefficient against doping and temperature", "of": {"carriers": "holes"}, "method": {"name": "Boltzmann equation at a constant relaxation time, on HSE06's bands with spin–orbit coupling, as our own script fitted them to its levels and r²SCAN's", "program": "The DFT code and BoltzTraP2 26.3.1", "known_error": "In our only tests with gaps over 1 eV in r²SCAN, on three oxides and TiCoSb, whose gaps reach 2.2 eV, it fell short of all 14 measured coefficients, typically by a third. Our checks add no k-points between the lines that a note describes, so a value can occasionally be off by several times what they show, above all where many bands cross near an edge, as in a supercell."}, "notes": ["Each mass is that of one parabolic band with as many holes and the same conductivity or Seebeck coefficient.", "The values without an axis are for grains of all orientations side by side. In so low a symmetry the axes are the conductivity's principal ones, which are found anew at each doping and temperature.", "While one sign of carrier conducts, the coefficient depends on how the relaxation time changes with energy, and not on its length. The second set of values has scattering in proportion to the density of states, which in doped crystals missed measurements by more, nearly always falling short, and sometimes had the wrong sign.", "The highest power factor is sought among the dopings of 10¹⁷ to 10²¹ per cm³ that give the coefficient the carriers' own sign, and leave the Fermi level within 0.5 eV of the gap.", "Doping only moves the Fermi level in the static crystal's bands, which is crude at 10²¹ per cm³. Phonon drag and polarons are left out, and whether the crystal can be so doped or so heated isn't calculated.", "The remaining notes are on the crystal's structure and ground state.", "The gap in r²SCAN+rVV10 is typically 20 to 30% too narrow, by our tests."], "values": {"net_doping_per_cm3": [1e+18, 1e+19, 1e+20, 1e+21], "seebeck_coefficient_microvolt_per_K": {"300 K": [599, 401, 209, 66], "600 K": [683, 485, 289, 108], "900 K": [721, 523, 325, 131]}, "seebeck_coefficient_with_scattering_by_density_of_states_microvolt_per_K": {"300 K": [556, 358, 166, 23], "600 K": [637, 439, 243, 82], "900 K": [690, 492, 295, 119]}, "seebeck_coefficient_by_axis_microvolt_per_K": {"best conducting": {"300 K": [588, 390, 196, 95], "600 K": [655, 457, 260, 142], "900 K": [757, 559, 360, 160]}, "second": {"300 K": [589, 392, 200, 38], "600 K": [725, 527, 330, 77], "900 K": [691, 493, 295, 103]}, "third": {"300 K": [634, 436, 244, 64], "600 K": [675, 477, 281, 91], "900 K": [710, 512, 314, 113]}}, "conductivity_over_relaxation_time_1e18_per_ohm_m_s": {"300 K": [0.017, 0.17, 1.7, 13], "600 K": [0.014, 0.14, 1.4, 11], "900 K": [0.011, 0.11, 1.1, 9.4]}, "conductivity_over_relaxation_time_by_axis_1e18_per_ohm_m_s": {"best conducting": {"300 K": [0.025, 0.25, 2.4, 14], "600 K": [0.017, 0.17, 1.6, 14], "900 K": [0.013, 0.13, 1.3, 13]}, "second": {"300 K": [0.015, 0.15, 1.4, 14], "600 K": [0.013, 0.13, 1.3, 11], "900 K": [0.012, 0.12, 1.2, 8.5]}, "third": {"300 K": [0.012, 0.12, 1.2, 10], "600 K": [0.011, 0.11, 1.1, 8.3], "900 K": [0.0089, 0.089, 0.87, 6.8]}}, "fermi_level_below_the_valence_band_top_eV": {"300 K": [-0.12, -0.06, 0.01, 0.13], "600 K": [-0.3, -0.18, -0.05, 0.11], "900 K": [-0.49, -0.32, -0.13, 0.08]}, "conductivity_mass_in_electron_masses": {"300 K": [1.6, 1.6, 1.7, 2.2], "600 K": [2.0, 2.0, 2.1, 2.6], "900 K": [2.5, 2.5, 2.5, 3.0]}, "seebeck_mass_in_electron_masses": {"300 K": [2.3, 2.3, 2.2, 2.3], "600 K": [2.2, 2.2, 2.2, 2.0], "900 K": [1.9, 1.9, 1.9, 1.7]}, "highest_power_factor_over_relaxation_time_1e10_W_per_m_K2_s": {"300 K": 8.0, "600 K": 16, "900 K": 19}, "doping_at_that_power_factor_per_cm3": {"300 K": 2e+20, "600 K": 4e+20, "900 K": 5e+20}, "seebeck_coefficient_at_that_power_factor_microvolt_per_K": {"300 K": 152, "600 K": 171, "900 K": 186}, "gap_of_these_bands_eV": 2.48}, "structure": {"cell": {"a": 13.953, "b": 4.191, "c": 10.306, "beta": 119.58}, "sites": [["Ca", "4i", 0.202, 0, 0.798], ["Ca", "4i", 0.4024, 0, 0.6022], ["Sn", "2a", 0, 0, 0], ["Se", "2c", 0, 0, 0.5], ["Se", "4i", 0.2011, 0, 0.3041], ["Se", "4i", 0.3966, 0, 0.1022]], "relaxed_in": "r²SCAN+rVV10", "starting_structure": "a calculated one from the Alexandria database"}, "ground_state": {"method": "r²SCAN+rVV10", "program": "dft", "energy_above_hull_meV_per_atom": 30, "magnetic_order": "none"}, "notes_on_the_results": {"notes": ["The bands are r²SCAN's, corrected by a fit to HSE06's own levels at 41 k-points. Near the edges the fit misses a point that is left out of it by about 3 meV, on average.", "The bands have a gap of 2.48 eV, against a gap of 2.08 eV in r²SCAN with spin–orbit coupling.", "Within 0.3 eV of their top, the valence bands have maxima at the zone-boundary point k = (0, 0, 0.5) (one valley). Here k is in the reciprocal axes of the conventional cell. Valleys with a barrier of under 15 meV between them count as one. Where two bands cross, the interpolation can make the crossing look like a valley.", "The sums count the calculated bands' states within 1.2 eV of the band edges, with BoltzTraP2's limit on the Fermi function's argument (fd._FD_XMAX) set to 60. For the second set, our script finds the mean squared velocity at each energy in bins of 0.005 meV, on up to eight randomly shifted k-meshes.", "BoltzTraP2 interpolated the bands from 1,134 k-points that symmetry leaves distinct, and misses further points near the edges by about 1 meV. The crystal's lattice planes lie up to 9.0 Å apart, so each k-point near a band edge was put on a line of 12 across the zone, at right angles to those planes. As a check, the sums were repeated with lines of half as many, and with a Fourier series that is smoother from one line to the next, each time with other random shifts. That changes the given tables of Seebeck coefficients and conductivities by 1% or less, with a coefficient's size taken as at least 86 μV/K and at most 500."]}, "run_times": {"this_property": ["r²SCAN single point, 2 runs (10 atoms): 11 s (36 k-points) and 20 s (144 k-points) on 4 vCPUs (AMD EPYC).", "r²SCAN single point with band energies (10 atoms, 36 k-points, bands at 87 k-points): 11 s on 16 vCPUs (AMD EPYC).", "r²SCAN single point with band energies, 2 runs (10 atoms, 36 k-points): 15 s (bands at 30 k-points) and 18 s (bands at 41 k-points) on 4 vCPUs (AMD EPYC).", "r²SCAN+SOC single point with band energies, 8 runs (10 atoms, 36 k-points): from 8 s (bands at 5 k-points) to 83 s (bands at 97 k-points) on 16 vCPUs, summing to 5.0 min.", "Gaussian-process model of a hybrid's correction to the bands, 3 runs: 1 to 2 s each on 4 vCPUs (AMD EPYC), summing to 4 s.", "HSE06+SOC single point with band energies, 3 runs (10 atoms, 24 k-points, light settings): from 94 s to 1.9 min (both of those: bands at 9 k-points) on 16 vCPUs, summing to 5.1 min.", "r²SCAN+SOC single point with band energies, 7 runs (10 atoms, 36 k-points): from 46 s to 89 s (both of those: bands at 104 k-points) on 16 vCPUs (Intel Xeon), summing to 7.2 min.", "BoltzTraP2, band interpolation and Boltzmann transport, 3 runs (10 atoms, 7 bands): from 7 s to 12 s (both of those: 1,134 irreducible k-points) on 4 vCPUs (AMD EPYC), summing to 28 s.", "BoltzTraP2, band interpolation and search for valleys (10 atoms, 7 bands, 415 irreducible k-points): 4 s on 4 vCPUs (AMD EPYC).", "Together these used 4.8 vCPU-hours."]}}